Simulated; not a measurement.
{"formula": "Pd6Zn2Si", "space_group": "P-62m", "property": "plasma frequency and Fermi velocity", "method": {"name": "r²SCAN", "program": "The DFT code and BoltzTraP2 26.3.1", "known_error": "In our tests on 28 metals, its plasma frequencies missed the measured ones by 13% in the median and were mostly too high, most of all in the magnets Fe and FeSn, at 1.7 and 2.6 times the measured."}, "notes": ["BoltzTraP2 interpolated the bands from 336 irreducible k-points. The sums over the Fermi surface are at 300 K, without spin–orbit coupling. The plasma frequency is Drude's, unscreened. All electrons are taken to have one mean free path λ, which isn't calculated. Correlations that make electrons heavier are left out."], "values": {"plasma_frequency_eV": 5.63, "rms_fermi_velocity_1e5_m_per_s": 6.79, "resistivity_times_mean_free_path_1e-16_ohm_m2": 11.8, "lowest_plasma_frequency_eV": 5.22, "highest_plasma_frequency_eV": 5.83, "resistivity_times_mean_free_path_along_best_axis_1e-16_ohm_m2": 11.5, "resistivity_times_mean_free_path_along_worst_axis_1e-16_ohm_m2": 12.4}, "structure": {"cell": {"a": 7.084, "c": 2.96}, "sites": [["Pd", "3f", 0.2638, 0, 0], ["Pd", "3g", 0.6123, 0, 0.5], ["Zn", "2c", "1/3", "2/3", 0], ["Si", "1b", 0, 0, 0.5]], "relaxed_in": "r²SCAN", "starting_structure": "a calculated one from the Alexandria database"}, "ground_state": {"method": "r²SCAN", "program": "dft", "energy_above_hull_meV_per_atom": 41, "magnetic_order": "none"}, "notes_on_the_results": {"notes": ["The plasma frequency is 5.83 eV in the ab plane and 5.22 along c, with a root mean square of 5.63. On their own k-mesh, these sums have 0.38 states per eV and atom at the Fermi level.", "The resistivity times λ is 11.5 × 10⁻¹⁶ Ω m² in the ab plane and 12.4 along c, with a harmonic mean of 11.8."]}, "run_times": {"this_property": ["r²SCAN single point with band energies (9 atoms, 468 k-points, bands at 72 k-points): 18 s on 4 vCPUs (AMD EPYC).", "r²SCAN single point with band energies, 4 runs (9 atoms, 468 k-points): from 13 s (bands at 168 k-points) to 24 s (bands at 336 k-points) on 16 vCPUs, summing to 81 s.", "BoltzTraP2, band interpolation and Boltzmann transport, 3 runs (9 atoms, 7 bands): from 8 s (336 irreducible k-points) to 12 s (168 irreducible k-points) on 4 vCPUs (AMD EPYC), summing to 30 s.", "Together these used 25 vCPU-minutes."]}}